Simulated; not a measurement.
{"formula": "NaH2I3", "space_group": "Cmc2_1", "property": "orbital make-up of the electronic states", "method": {"name": "r²SCAN+rVV10, with Löwdin's projections of the states", "program": "our DFT code", "known_error": "In our tests on 61 crystals, our DFT code and VASP agreed within 0.05 eV on a centre and 1 point on a share nine times in ten, but another choice of orbitals often changes a share by 10 to 60% of itself, and typically moves a centre by 0.1 eV, or by 0.3 for an early metal's d and 0.7 for a metal's p."}, "notes": ["Our DFT code projects the states on free atoms' orbitals, made orthogonal by Löwdin's method, and our own script averages over energy, so counts and shares are approximate.", "A shell's centre is the mean energy of the middle 80% of its filled states, over all its element's atoms, and its marks are the means around their 10% and 90% points. Its count includes its share of the bonds, so a formally empty shell has one too.", "Energies are from the valence-band top, and states are counted down to −12 eV, or −17 for I 5p. A shell may have gaps between its marks, so its centre is a mean and needn't be a level. Weight in a distant band can pull a mark far out, and the centre too.", "The shares of the highest filled and the lowest empty state are means over any states that are degenerate with them. Those within 0.3 eV can differ, since a flatter band nearby can outweigh that state.", "The rest of the states lies in shells that aren't named, such as most elements' outer s, or in no orbital, as between the atoms. Most metals' empty p shells aren't projected on, so their neighbours' counts and shares take in part of that weight.", "These states are calculated without spin–orbit coupling, which would split I 5p.", "The remaining notes are on the crystal's structure and ground state.", "The gap of a halide in r²SCAN+rVV10 is typically 25 to 35% too narrow, by our tests.", "With spin–orbit coupling a gap in r²SCAN+rVV10 is usually too narrow, so it needn't be nearer the real one than the gap without."], "values": {"filled_shells": {"H 1s": {"electrons_per_atom": 0.6, "centre_eV": -5.14, "lower_mark_eV": -5.3, "upper_mark_eV": -4.8}, "I 5p": {"electrons_per_atom": 5.3, "centre_eV": -1.69, "lower_mark_eV": -4.6, "upper_mark_eV": -0.3}}, "shares_within_0.3_eV_of_the_valence_band_top_percent": {"I 5p": 99, "the rest": 1}, "shares_within_0.3_eV_of_the_conduction_band_bottom_percent": {"H 1s": 42, "I 5p": 39, "the rest": 19}, "shares_of_the_highest_filled_state_percent": {"I 5p": 100}, "shares_of_the_lowest_empty_state_percent": {"H 1s": 42, "I 5p": 39, "the rest": 19}}, "structure": {"cell": {"a": 19.61, "b": 6.146, "c": 6.157}, "sites": [["Na", "4a", 0, 0.2549, 0], ["H", "8b", 0.1698, 0.0657, 0.1967], ["I", "4a", 0, 0.2458, 0.5007], ["I", "8b", 0.17, 0.2586, 0.0136]], "relaxed_in": "r²SCAN+rVV10", "starting_structure": "a calculated one from the Alexandria database"}, "ground_state": {"method": "r²SCAN+rVV10", "program": "our DFT code", "energy_above_hull_meV_per_atom": 43, "magnetic_order": "none"}, "run_times": {"this_property": ["Our DFT code, r²SCAN+rVV10 single point with density of states (12 atoms, 100 k-points, 900-point k-mesh for the density of states): 28 s on 16 vCPUs (AMD EPYC)."]}}